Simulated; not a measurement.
{"material": "amorphous SiO₂/largely crystalline HfO₂ with an oxide layer of 75% Ce and 25% Ta", "family": "dipole layers between amorphous silica and largely crystalline hafnia", "design": {"dopant": "Ce", "codopant": "Ta", "share": 25}, "added_cations_1e14_per_cm2": {"Ce": 5.44, "Ta": 1.81}, "method": "Learned potentials made this structure. NEP89 quenched the two films, and PET-MAD relaxed them, and then, with every mass set to 25 u, melted the middle of the stack at 5000 K, held it at 3200 K for 4.5 ps, cooled it to 1400 K in 9 ps and then to 100 K, and relaxed it. r²SCAN at 500 eV (PAW, Γ point, dipole correction) then relaxed it for up to 12 steps, towards 0.12 eV/Å. Atoms tagged 0 stayed where the potentials put them, and those tagged 2 moved as one body. The undoped stacks' and crystalline oxides' values were calculated beforehand in the DFT code, with the same PAW files. A threshold shift is the vacuum step of a blank, which is the same stack with a layer of HfO₂, less this stack's.", "check_against_measurements": "This method missed its check: for six elements, differences between mean shifts were 0.32 V off, where 0.25 was allowed and predicting no change gives 0.44. That supports a large change's direction, and not its size. The other quantities are unchecked. No measured shift was compared for Ce.", "limits": "There is no silicon channel, gate metal or fixed charge, and the layer was put at the interface by hand. The potentials have no explicit long-range electrostatics. PET-MAD's energies favour large dipoles more than r²SCAN's do, so it probably exaggerates differences between layers. The slab's free faces can set its gap. The melt's height is fixed by an assumed volume for each oxide, which the added thickness mostly repeats.", "note": "This is one small glass. Its step scatters from glass to glass by 0.6 to 1.2 V, depending on the layer, so only the mean of many is a prediction. A state's shares are as the DFT code divides it among the atoms, and another division would give other shares.", "zero_of_the_shifts": "The blank only adds HfO₂ to HfO₂, which should shift nothing, yet its vacuum step lies 0.26 ± 0.05 V from that of the stack with no layer, for an unknown cause. So the zero of these shifts is unsure by about that much, and those from the blank were mostly more negative than the measured ones.", "threshold_shift_of_all_cells_V": {"mean": -0.373, "standard_error": 0.055, "cells": 120, "mean_from_the_stack_with_no_layer": -0.098}, "r2SCAN": {"vacuum_step_hafnia_less_silica_eV": -0.16, "slab_gap_eV": 1.292, "highest_filled_state_shares": {"O": 0.95, "Si": 0.0, "Hf": 0.05, "Ce": 0.0, "Ta": 0.0}, "lowest_empty_state_shares": {"O": 0.03, "Si": 0.0, "Hf": 0.0, "Ce": 0.97, "Ta": 0.0}, "threshold_shift_V": -0.724, "largest_force_left_eV_per_angstrom": 0.424, "dopants": {"Ce": {"effective_coordination_number": 4.34, "oxygen_bond_angstrom": 2.184, "share_of_its_oxygens_on_Si": 0.3, "share_of_its_oxygens_on_Hf": 0.5}, "Ta": {"effective_coordination_number": 5.11, "oxygen_bond_angstrom": 1.956, "share_of_its_oxygens_on_Si": 0.09, "share_of_its_oxygens_on_Hf": 0.82}}, "Si_O_Si_bridges": 44, "oxygens_on_one_Si": 8, "O_O_bonds": 0}, "structure_from_the_learned_potentials": {"cell_angstrom": [10.5, 10.5, 29.0], "elements": "O Si O O O O Si O O O Si O O Si O O Si Si Si O O Si O O O Si Si O Si O O O Si O O Si Si O O Si O Si O Si O O O O Si Si O O Si O O Si O O Si O O O O O O O Si O O O Si O O O Hf O O O O O Hf O O Hf O O Hf O O O Hf O O O Hf O O O Hf O Hf O O O O O O O O O O O Hf O O Hf Hf Hf O O Hf O O Hf Hf Hf Hf Hf Hf Hf O O O Hf Hf Hf O O O O O O Hf O O Ce O Ta O O O Ce O O O Ce Ce O O O O Ce Ce Ta O O O O O", "tags": "0100100010110011011101001011001101001001100010000001001000010111011011111122122211121122122121122121112221121222221121222221212221111111211112121111111111111111111111111", "positions_angstrom": [[7.891, 5.193, 6.215], [9.246, 2.231, 10.407], [6.822, 0.282, 7.945], [1.609, 0.13, 7.895], [2.083, 1.115, 10.013], [0.536, 1.276, 5.774], [8.693, 3.921, 6.879], [8.406, 7.182, 7.916], [3.692, 0.512, 15.526], [0.491, 7.145, 7.809], [8.771, 4.999, 9.861], [7.846, 1.8, 9.737], [2.058, 3.404, 5.265], [9.74, 7.282, 8.855], [10.012, 6.0, 9.805], [6.737, 8.512, 9.805], [4.563, 2.6, 8.154], [2.788, 8.257, 11.405], [2.551, 4.771, 11.7], [7.478, 5.851, 10.287], [5.439, 8.671, 7.648], [10.09, 8.451, 11.615], [3.94, 5.146, 5.126], [1.858, 6.798, 5.536], [2.838, 5.42, 10.183], [4.308, 0.776, 5.825], [6.354, 7.028, 10.391], [1.23, 8.467, 11.728], [6.03, 9.64, 8.799], [7.02, 7.79, 5.742], [3.659, 9.56, 11.761], [6.077, 0.197, 12.49], [7.302, 1.797, 8.211], [9.76, 8.495, 9.957], [4.41, 7.724, 5.381], [0.564, 7.515, 6.212], [4.953, 7.25, 13.214], [9.622, 7.086, 5.584], [4.414, 2.258, 5.076], [2.991, 2.226, 10.697], [9.73, 1.551, 11.73], [1.221, 1.483, 8.698], [6.127, 2.892, 8.251], [3.434, 6.524, 5.862], [0.181, 6.195, 15.059], [3.928, 3.719, 7.199], [5.436, 10.142, 5.468], [4.317, 1.161, 7.417], [8.194, 6.815, 6.336], [3.628, 3.622, 5.61], [8.135, 2.38, 6.927], [3.806, 4.287, 12.643], [0.884, 2.815, 6.194], [3.536, 6.479, 7.472], [10.237, 1.831, 9.19], [1.424, 10.497, 6.274], [8.848, 4.271, 8.44], [2.868, 0.084, 5.537], [5.616, 8.594, 6.032], [9.055, 3.817, 10.926], [0.703, 9.109, 5.955], [3.498, 7.175, 12.436], [1.941, 3.271, 11.295], [5.149, 0.001, 9.866], [10.112, 3.799, 6.106], [3.959, 2.853, 9.597], [3.566, 6.506, 9.16], [1.507, 2.741, 7.711], [5.139, 6.416, 9.535], [6.07, 7.185, 11.994], [4.866, 0.084, 11.474], [3.007, 7.906, 9.815], [5.001, 6.311, 18.35], [6.381, 7.651, 16.484], [10.124, 0.547, 22.394], [8.376, 9.931, 22.107], [8.757, 8.451, 15.221], [6.624, 9.609, 23.919], [8.375, 7.207, 21.915], [8.371, 1.958, 21.908], [8.378, 1.567, 19.772], [6.71, 8.35, 19.649], [5.266, 8.609, 14.059], [4.873, 8.461, 23.496], [9.416, 7.112, 12.255], [3.706, 7.568, 16.144], [1.372, 8.463, 23.5], [1.372, 4.684, 22.11], [3.186, 0.636, 20.257], [4.873, 9.932, 22.105], [8.372, 3.208, 23.494], [8.664, 8.132, 17.936], [8.374, 4.682, 22.108], [10.051, 5.876, 20.274], [10.164, 4.338, 18.282], [3.124, 1.916, 23.863], [3.128, 7.167, 23.872], [6.168, 2.724, 14.74], [6.623, 5.796, 22.399], [6.054, 4.63, 16.744], [9.158, 6.826, 16.388], [9.125, 3.267, 16.85], [4.871, 4.684, 22.108], [6.62, 7.168, 23.867], [6.622, 1.916, 23.862], [3.216, 6.238, 20.309], [6.678, 2.687, 18.738], [4.869, 7.208, 21.912], [9.294, 3.265, 19.622], [4.871, 1.958, 21.908], [10.119, 1.915, 23.867], [1.372, 9.933, 22.107], [3.122, 0.547, 22.393], [1.37, 7.21, 21.917], [2.672, 8.474, 19.432], [8.473, 7.137, 19.73], [8.374, 8.46, 23.498], [2.1, 1.369, 16.484], [3.122, 9.609, 23.92], [1.369, 1.96, 21.91], [4.872, 3.208, 23.494], [10.125, 9.607, 23.923], [10.12, 7.165, 23.876], [1.32, 6.811, 19.655], [10.122, 5.798, 22.402], [1.314, 10.044, 19.689], [1.371, 3.211, 23.496], [6.625, 0.545, 22.392], [3.122, 5.799, 22.4], [7.041, 9.298, 17.841], [3.573, 2.121, 17.932], [1.598, 4.596, 19.208], [6.489, 0.737, 20.297], [6.421, 4.698, 18.712], [4.583, 7.713, 19.71], [4.806, 1.769, 19.757], [6.622, 4.357, 23.921], [6.852, 5.848, 20.302], [3.393, 4.981, 16.625], [8.308, 5.59, 18.158], [8.113, 0.518, 18.029], [10.122, 4.356, 23.924], [4.646, 9.334, 15.98], [3.121, 4.357, 23.923], [4.483, 3.816, 19.47], [7.58, 2.077, 16.346], [0.771, 0.512, 15.271], [3.018, 3.972, 18.164], [1.374, 3.3, 17.099], [9.485, 9.638, 12.538], [0.06, 8.408, 19.773], [7.643, 9.573, 13.955], [8.174, 5.68, 15.026], [10.367, 3.605, 14.093], [10.089, 0.567, 20.275], [1.718, 4.779, 14.87], [4.457, 2.452, 13.892], [0.295, 6.292, 17.727], [4.013, 1.516, 11.752], [8.514, 1.03, 14.564], [5.108, 6.05, 14.304], [10.478, 1.349, 13.662], [9.305, 5.326, 13.372], [5.134, 6.267, 16.253], [1.396, 0.243, 17.91], [2.434, 2.71, 14.691], [1.413, 5.401, 12.666], [4.952, 9.342, 18.034], [6.503, 10.286, 15.985]]}, "structure_after_r2SCAN": {"cell_angstrom": [10.5, 10.5, 29.0], "elements": "O Si O O O O Si O O O Si O O Si O O Si Si Si O O Si O O O Si Si O Si O O O Si O O Si Si O O Si O Si O Si O O O O Si Si O O Si O O Si O O Si O O O O O O O Si O O O Si O O O Hf O O O O O Hf O O Hf O O Hf O O O Hf O O O Hf O O O Hf O Hf O O O O O O O O O O O Hf O O Hf Hf Hf O O Hf O O Hf Hf Hf Hf Hf Hf Hf O O O Hf Hf Hf O O O O O O Hf O O Ce O Ta O O O Ce O O O Ce Ce O O O O Ce Ce Ta O O O O O", "tags": "0100100010110011011101001011001101001001100010000001001000010111011011111122122211121122122121122121112221121222221121222221212221111111211112121111111111111111111111111", "positions_angstrom": [[7.891, 5.193, 6.215], [9.204, 2.232, 10.455], [6.822, 0.282, 7.945], [1.609, 0.13, 7.895], [2.091, 1.115, 10.018], [0.536, 1.276, 5.774], [8.693, 3.921, 6.879], [8.406, 7.182, 7.916], [4.269, 0.532, 15.394], [0.491, 7.145, 7.809], [8.845, 5.001, 9.84], [7.833, 1.838, 9.728], [2.058, 3.404, 5.265], [9.74, 7.282, 8.855], [10.08, 6.005, 9.8], [6.771, 8.501, 9.759], [4.563, 2.6, 8.154], [2.969, 8.194, 11.375], [2.733, 4.761, 11.561], [7.561, 5.846, 10.205], [5.439, 8.671, 7.648], [10.271, 8.4, 11.517], [3.94, 5.146, 5.126], [1.858, 6.798, 5.536], [2.852, 5.428, 10.043], [4.308, 0.776, 5.825], [6.424, 6.987, 10.298], [1.388, 8.246, 11.576], [6.03, 9.64, 8.799], [7.02, 7.79, 5.742], [3.711, 9.544, 11.823], [6.105, 0.377, 12.474], [7.302, 1.797, 8.211], [9.818, 8.517, 9.903], [4.41, 7.724, 5.381], [0.564, 7.515, 6.212], [5.153, 7.153, 13.132], [9.622, 7.086, 5.584], [4.414, 2.258, 5.076], [3.011, 2.218, 10.708], [9.35, 1.632, 11.885], [1.221, 1.483, 8.698], [6.127, 2.892, 8.251], [3.434, 6.524, 5.862], [0.655, 6.225, 14.822], [3.928, 3.719, 7.199], [5.436, 10.142, 5.468], [4.317, 1.161, 7.417], [8.194, 6.815, 6.336], [3.628, 3.622, 5.61], [8.135, 2.38, 6.927], [4.15, 4.249, 12.173], [0.884, 2.815, 6.194], [3.536, 6.479, 7.472], [10.261, 1.788, 9.301], [1.424, 10.497, 6.274], [8.848, 4.271, 8.44], [2.868, 0.084, 5.537], [5.616, 8.594, 6.032], [9.172, 3.844, 10.903], [0.703, 9.109, 5.955], [3.688, 7.124, 12.385], [1.967, 3.286, 11.282], [5.166, -0.011, 9.891], [10.112, 3.799, 6.106], [3.974, 2.822, 9.6], [3.669, 6.497, 9.11], [1.507, 2.741, 7.711], [5.246, 6.315, 9.431], [6.211, 7.101, 11.894], [4.878, 0.104, 11.508], [3.272, 7.934, 9.787], [5.724, 6.17, 18.144], [6.792, 7.594, 16.226], [10.652, 0.252, 22.039], [8.904, 9.635, 21.752], [9.189, 8.37, 15.051], [7.152, 9.313, 23.564], [8.903, 6.912, 21.56], [8.9, 1.662, 21.552], [8.918, 1.319, 19.44], [7.191, 8.15, 19.404], [5.562, 8.51, 13.919], [5.401, 8.166, 23.141], [9.44, 7.199, 12.216], [4.126, 7.537, 16.093], [1.901, 8.168, 23.145], [1.9, 4.389, 21.754], [3.72, 0.393, 19.915], [5.401, 9.636, 21.749], [8.901, 2.913, 23.138], [9.142, 7.951, 17.711], [8.902, 4.387, 21.752], [10.532, 5.688, 19.912], [10.633, 4.143, 18.038], [3.652, 1.62, 23.508], [3.656, 6.872, 23.517], [6.954, 2.689, 14.249], [7.151, 5.501, 22.043], [6.439, 4.471, 16.422], [9.647, 6.694, 16.145], [9.64, 3.075, 16.569], [5.399, 4.388, 21.753], [7.148, 6.873, 23.512], [7.15, 1.621, 23.506], [3.738, 5.786, 19.736], [7.116, 2.348, 18.224], [5.398, 6.913, 21.557], [9.482, 3.158, 19.272], [5.399, 1.662, 21.552], [10.648, 1.619, 23.511], [1.901, 9.637, 21.752], [3.651, 0.252, 22.037], [1.898, 6.915, 21.562], [3.264, 8.239, 19.267], [8.895, 6.879, 19.432], [8.903, 8.165, 23.143], [2.699, 1.439, 16.257], [3.65, 9.314, 23.565], [1.898, 1.664, 21.555], [5.4, 2.913, 23.138], [10.653, 9.312, 23.568], [10.649, 6.87, 23.52], [1.799, 6.635, 19.308], [10.651, 5.503, 22.046], [1.903, 9.882, 19.302], [1.9, 2.915, 23.14], [7.153, 0.25, 22.037], [3.65, 5.503, 22.045], [7.55, 9.163, 17.606], [3.992, 2.14, 17.805], [1.909, 4.188, 19.162], [7.06, 0.478, 19.93], [7.012, 4.402, 18.339], [5.148, 7.517, 19.48], [5.351, 1.499, 19.387], [7.15, 4.061, 23.566], [7.4, 5.541, 19.966], [3.793, 5.078, 16.786], [8.821, 5.423, 17.778], [8.724, 0.306, 17.678], [10.65, 4.06, 23.568], [5.076, 9.301, 15.826], [3.649, 4.061, 23.568], [5.188, 3.592, 19.306], [8.071, 1.885, 16.067], [1.52, 0.698, 14.798], [3.542, 3.986, 18.293], [1.853, 3.319, 16.858], [9.889, 9.704, 12.376], [0.673, 8.245, 19.385], [8.042, 9.415, 13.796], [8.698, 5.585, 14.74], [11.028, 3.497, 14.034], [10.657, 0.386, 19.894], [2.186, 4.764, 15.033], [5.161, 2.673, 13.523], [0.874, 6.037, 17.411], [3.947, 1.479, 11.791], [9.083, 0.742, 14.475], [5.249, 5.898, 14.177], [10.861, 1.279, 13.321], [9.962, 5.246, 13.151], [5.522, 6.197, 16.146], [2.04, 0.05, 17.499], [3.44, 3.024, 14.763], [1.697, 5.431, 12.588], [5.487, 9.389, 17.862], [6.98, 10.169, 15.738]]}, "run_times": ["melt and quench of 2 cells with the learned potential PET-MAD, 64 runs (169 atoms): 2,068 to 5,326 s each on 4 vCPUs (AMD EPYC, Intel Xeon).", "r²SCAN relaxation, 127 runs (169 atoms): 461 to 5,617 s each on 16 vCPUs (AMD EPYC, Intel Xeon).", "HSE06 single point, 4 runs (169 atoms): 771 to 1,297 s each on 16 vCPUs (AMD EPYC, Intel Xeon)."]}